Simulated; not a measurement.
{"formula": "NaAlMo2O8", "space_group": "C2/c", "property": "spin–orbit splittings at the band edges", "method": {"name": "r²SCAN with spin–orbit coupling", "program": "dft", "known_error": "In our tests on 11 semiconductors with no atom heavier than tellurium, r²SCAN's split-off energies were typically 5% under the measured ones (in Carrier and Wei, arXiv:cond-mat/0403409), while its gaps are usually too narrow, and its spin splittings have had only one test against measurement (Sakano et al., arXiv:1205.3005)."}, "notes": ["The bands, and so the gap, were made self-consistent with spin–orbit coupling, with no atom moved.", "The crystal has an inversion, which with time reversal keeps every level twofold, so no band's spins are split.", "Coordinates of k are in the reciprocal axes of the conventional cell.", "The remaining notes are on the crystal's structure and ground state.", "In a wide-gap oxide of Ti, V, Nb, Ta, Mo or W, the gap in r²SCAN is typically 0 to 15% below the measured edge of absorption, by our tests."], "values": {"r²SCAN_gap_without_the_coupling_eV": 4.24, "r²SCAN_gap_with_the_coupling_eV": 4.24, "valence_top_at": "Γ", "conduction_bottom_at": "near k = (0.5, 0.5, 0.49)", "valence_spin_splitting_meV": 0, "valence_spin_splitting_coefficient_α_eV_Å": 0, "conduction_spin_splitting_meV": 0, "conduction_spin_splitting_coefficient_α_eV_Å": 0}, "measured": ["Measured: optical gap 4.5 eV (monoclinic, ceramic, diffuse reflectance)."], "structure": {"cell": {"a": 9.636, "b": 5.238, "c": 13.313, "beta": 90.49}, "sites": [["Na", "4e", 0, 0.0755, 0.25], ["Al", "4a", 0, 0, 0], ["Mo", "8f", 0.1736, 0.4655, 0.6189], ["O", "8f", 0.0731, 0.1769, 0.6126], ["O", "8f", 0.0952, 0.3001, 0.0426], ["O", "8f", 0.1518, 0.0903, 0.4202], ["O", "8f", 0.171, 0.4172, 0.2396]], "relaxed_in": "r²SCAN", "starting_structure": "a measured one from the Crystallography Open Database"}, "ground_state": {"method": "r²SCAN", "program": "dft", "energy_above_hull_meV_per_atom": 0, "magnetic_order": "none"}, "notes_on_the_results": {"notes": ["Without the coupling, neither edge is a threefold level that lies clear of the other bands, so no split-off energy is given."]}, "run_times": {"this_property": ["r²SCAN+SOC single point with band energies (24 atoms, 30 k-points, with a search for the band edges over many further k-points): 26 s on 16 vCPUs (AMD EPYC)."]}}